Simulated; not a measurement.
{"formula": "Ba4LaBi3O12", "space_group": "Im-3m", "property": "relaxed structure and formation energy", "method": {"name": "r²SCAN", "program": "dft", "known_error": "On oxides and halides in our tests, it missed measured formation enthalpies by 0.07 eV per atom and volumes by 1% on average. Its competing phases and elements may have used any of our builds. Put on one zero, their energies agreed within 0.13 meV per atom in nine of ten, but about one magnetic run in fifty ended in another state."}, "notes": ["A learned potential took the relaxation's first steps, and DFT finished it. No distortion of lower symmetry was looked for, except any that an order of spins or orbitals brings, so the crystal may be unstable against one.", "The values with spin–orbit coupling rest on a further run, with no atom moved. All the others leave it out. In our tests on four compounds of Pb, formation energies lay 0.12 eV per atom below measured enthalpies on average without the coupling, and 0.03 below with it.", "The hull is built from a list of measured and predicted phases of these elements, in the same method. Most of those were relaxed by a learned potential and then loosely by DFT, which in a few left the potential's cell as it was.", "Without spin–orbit coupling, which lowers free atoms of Tl, Pb, Bi and Po, the cohesive energy is too high.", "The states at the Fermi level are averaged over about 0.1 eV.", "A label such as O1 counts that element's sites, in the structure's order.", "The formation energy is relative to bcc Ba, double hcp La, rhombohedral Bi and O₂ molecules.", "Our list of phases has no other structure of this formula, so none was compared."], "caution": "Some of these results are doubtful; see the notes after them.", "values": {"formation_energy_eV_per_atom": -2.229, "energy_above_hull_meV_per_atom": 68, "cohesive_energy_eV_per_atom": 4.88, "band_gap_eV": 0.0, "states_at_fermi_level_per_eV_per_atom": 0.18, "unenhanced_sommerfeld_coefficient_mJ_per_K2_per_mol_of_atoms": 0.42, "density_g_per_cm3": 7.33, "volume_Å3_per_atom": 17.06, "magnetic_order": "none", "formation_energy_with_spin_orbit_eV_per_atom": -2.158, "band_gap_with_spin_orbit_eV": 0.0, "states_at_fermi_level_with_spin_orbit_per_eV_per_atom": 0.18, "dimensions_of_bonding": 3, "is_polar": false, "nearest_neighbours_Å": {"Bi–O": 2.11, "La–O": 2.29, "Ba–O": 3.11}, "neighbours": {"Ba": "12 O at 3.11 Å [BaO₁₂ cuboctahedron]", "La": "6 O at 2.29 Å [LaO₆ octahedron]", "Bi": "6 O (2 at 2.11 and 4 at 2.20 Å) [BiO₆ octahedron]", "O1": "2 Bi at 2.20 Å (180° apart) and 4 Ba at 3.11 Å", "O2": "1 Bi at 2.11 Å, 1 La at 2.29 Å and 4 Ba at 3.11 Å"}, "shortest_distances_of_other_pairs_Å": {"Ba–La": 3.81, "Ba–Bi": 3.81}, "lowest_mixture_of_other_formulas": [{"formula": "Ba10LaBi9O30", "space_group": "P-1", "share_of_atoms": 0.625, "formation_energy_eV_per_atom": -2.117, "structure_is_by_analogy": true}, {"formula": "Ba2LaBiO6", "space_group": "C2/m", "share_of_atoms": 0.375, "formation_energy_eV_per_atom": -2.599, "structure_is_from": "the Materials Project"}], "energy_above_that_mixture_meV_per_atom": 68}, "structure": {"cell": {"a": 8.804}, "sites": [["Ba", "8c", 0.25, 0.25, 0.25], ["La", "2a", 0, 0, 0], ["Bi", "6b", 0, 0.5, 0.5], ["O", "12d", 0.25, 0, 0.5], ["O", "12e", 0.2606, 0, 0]], "relaxed_in": "r²SCAN", "before_relaxation": {"source": "a calculated one from the Alexandria database", "space_group": "Im-3m", "cell": {"a": 8.906}, "sites": [["Ba", "8c", 0.25, 0.25, 0.25], ["La", "2a", 0, 0, 0], ["Bi", "6b", 0, 0.5, 0.5], ["O", "12d", 0.25, 0, 0.5], ["O", "12e", 0.2586, 0, 0]]}}, "notes_on_the_results": {"notes": ["Through its 12 O, Ba shares faces with 6 Ba, 2 La and 6 Bi, and corners with 12 Ba. Through its 6 O, La shares faces with 8 Ba, and corners with 6 Bi. Through its 6 O, Bi shares faces with 8 Ba, and corners with 2 La and 4 Bi (Bi–O–Bi 180°).", "No lower state came from starting with parallel spins.", "Its Fermi level lies about 1.1 eV above a gap of about 0.8 eV, with 2 electrons between them for every 20 atoms.", "By the formula's charges, its Bi has a partly filled s shell, so in the real crystal those ions may split into two valences and open a gap. In our tests BaBiO₃, SrBiO₃ and BiO₂ were metals with one Bi site, but had gaps in lower forms with two."]}, "run_times": {"relaxation_and_ground_state": ["The learned potential PET-MAD, first guess at the structure, which DFT may not use (20 atoms): 12 s on 4 vCPUs (AMD EPYC).", "r²SCAN single point, 5 runs (20 atoms): from 8 s (4×4×4 k-mesh, light settings) to 19 s (7×7×7 k-mesh) on 4 vCPUs, summing to 68 s.", "r²SCAN relaxation (20 atoms, 5×5×5 k-mesh, 5 steps): 7 s on 16 vCPUs (AMD EPYC).", "r²SCAN single point with band energies (20 atoms, 5×5×5 k-mesh, bands at 47 k-points): 9 s on 16 vCPUs (AMD EPYC).", "r²SCAN single point with density of states (20 atoms, 4×4×4 k-mesh, 8×8×8 k-mesh for the density of states): 8 s on 16 vCPUs (AMD EPYC).", "r²SCAN+SOC single point with density of states (20 atoms, 4×4×4 k-mesh, 8×8×8 k-mesh for the density of states): 19 s on 16 vCPUs (AMD EPYC).", "Together these used 17 vCPU-minutes."]}}